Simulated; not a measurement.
{"material": "ZrO2 with Ti on 12.5% of the cation sites, as a (111) film at +2% biaxial strain", "series": ["ZrO2 with n Ti on cation sites, in a cell of 32 formula units, as a (111) film at +2% strain: the number n changes", "Fluorite oxides with 4 Ti on cation sites, in a cell of 32 formula units, as a (111) film at +2% strain: the host changes", "ZrO2 with 4 X on cation sites, in a cell of 32 formula units, as a (111) film at +2% strain: the element X changes", "ZrO2 with 4 Ti on cation sites, in a cell of 32 formula units, as a (111) film: the strain changes"], "method": "Plane-wave PAW DFT in our DFT code, with static nuclei, in a neutral periodic cell of 32 formula units, Zr28Ti4O64. Structures were searched with the learned potential PET-MAD, which also proposed the steps, and relaxed on r²SCAN+rVV10's forces at the k-point (¼, ¼, ¼). Values in r²SCAN, PBEsol and LDA are each relaxed again in that functional, on its own lattice, and HSE06's are single points on the r²SCAN+rVV10 structures. Energies, gaps and charges are taken on four k-points that include Γ, after a search for lower electronic states, which also tries spin in the main method, and in the others if the gap is narrow. A gap is between the last filled and the first empty level there, a defect's included. The smooth cutoff is centred at 570 eV, or 510 eV in HSE06. The film is a bulk cell with no surfaces, whose plane is held at this strain from the same composition's stress-free polar phase (positive is tensile). It can stretch and shear out of that plane. The polar phase's long axis is a, its polar and spacer layers alternate along b, and its polar axis is c. Space groups are those of the pure oxides. Each phase was tested for a plateau by relaxing its atoms further, towards 0.001 eV/Å, and then its cell if they moved, and any fall of over 0.5 meV per formula unit was kept. The cations are in one fixed quasi-random arrangement. Coordinations are Hoppe's effective ones, with their weighted bond lengths. The search for the tetragonal phase leans against forms in which Hf and Zr lose their eighth bond, and of two searches for a sevenfold phase, one that keeps it whole is preferred to one that half collapses. Each rival phase is clamped to the same plane, in the lowest of the orientations that fit it best. The polar phase has the film's named orientation, and is listed again in its own lowest one, which is the fair match for its rivals. Lattices are in the first one's axes. The orientations that are tried follow the pure phase's shape and symmetry, so with dopants or vacancies an untried one can lie lower. The other methods keep the main one's orientations, which needn't be their lowest, as the functionals differ in how far they favour a denser one. A phase that wasn't found may last in an orientation that fits less well. Two cells' levels are lined up by the mean electrostatic potential at their O atoms. There is no vibrational, surface or interface energy.", "known_errors": ["The checks against measurements give mean differences, for r²SCAN+rVV10 unless another method is named. Our marks were set beforehand. A value's is in brackets, and changes between compositions or stresses have to be within 50% of their size, with 80% going the right way.", "The polar phase's lattice constants, against measured ones of HfO2 with Ce, Y or Zr and of ZrO2: 0.6% off on 16 values (mark 1%). This met our marks.", "The HSE06 gap, against a film of Hf0.5Zr0.5O2: 6% too high on 1 value (mark 10%). This met our marks.", "The tetragonal phase's energy over the monoclinic's at 0 K, against the heats of that change in hot HfO2 and ZrO2: 28% too high on 2 values (mark 30%); the change is 98% off. This missed our marks.", "Whether the dopants with which one lab found a high remanent polarisation (Y, La, Sr, Ba, Nd, Sm and Er) favour polar over monoclinic HfO2, at 6.25%, more than those with a low one (Al, Ga, In, Mg, Co and Ni): 42 of 42 pairs go the right way. This met our marks. The order within either group wasn't tested.", "Which way HfO2's phases move with more Y, Sr, Ba, Mg or Ce, against experiment: 5 of 6 go the right way. This met our marks. The wrong one is Mg's.", "Other dopants weren't checked, nor the effects of vacancies or strain.", "VASP's r²SCAN+rVV10 differs by 6% on 23 energies (of 36 meV per formula unit on average).", "In undoped crystals, on 33 energies (of 47 meV per formula unit on average), the differences from the RPA are 6% for r²SCAN+rVV10, 33% for r²SCAN, 13% for PBEsol, 35% for LDA and 50% for HSE06.", "A doped cell's stress-free phases are searched twice, the second time harder. So a lower form may remain.", "Another quasi-random arrangement of the dopants changed 84 energies between phases by 24% on average, and 28 meV per formula unit at most."], "doubts": ["Some of these results are doubtful; see the notes after them."], "energy_over_the_polar_phase_meV_per_formula_unit": {"monoclinic (P2₁/c)": {"r²SCAN+rVV10": -8.3, "r²SCAN": -8.2, "PBEsol": -17.8, "LDA": -16.9, "methods_agree_on_the_sign": "too close to tell"}, "antipolar orthorhombic (Pbca)": {"r²SCAN+rVV10": 21.1, "r²SCAN": 38.1, "PBEsol": 17.1, "LDA": 4.9, "HSE06": 44.9, "methods_agree_on_the_sign": "yes"}, "tetragonal (P4₂/nmc)": {"r²SCAN+rVV10": 0.1, "PBEsol": 0.3, "LDA": -2.0, "HSE06": 1.0, "methods_agree_on_the_sign": "too close to tell"}, "best-oriented polar": {"r²SCAN+rVV10": 0.0, "r²SCAN": 0.0, "PBEsol": 0.0, "LDA": 0.0, "HSE06": 0.0, "methods_agree_on_the_sign": "too close to tell"}}, "lowest_of_these": {"r²SCAN+rVV10": "monoclinic", "r²SCAN": "monoclinic", "PBEsol": "monoclinic", "LDA": "monoclinic", "HSE06": "polar or best-oriented polar or tetragonal or monoclinic (within 2 meV)"}, "changes": {"from": "ZrO2 with Ti on 12.5% of the cation sites, as a (111) film at 0% biaxial strain", "the monoclinic (P2₁/c) phase's energy over that of the polar phase in the film's named orientation, in meV per formula unit": {"r²SCAN+rVV10": -29.4, "r²SCAN": -12.3, "PBEsol": -32.4, "LDA": -55.5, "HSE06": 12.7, "methods_agree_on_the_sign": "no", "note": "In the other case a cell that this rests on has partly collapsed towards another phase or variant."}, "the antipolar orthorhombic (Pbca) phase's energy over that of the polar phase in the film's named orientation, in meV per formula unit": {"r²SCAN+rVV10": 26.5, "r²SCAN": 33.8, "PBEsol": 21.7, "LDA": 14.1, "HSE06": 37.6, "methods_agree_on_the_sign": "yes"}, "the tetragonal (P4₂/nmc) phase's energy over that of the polar phase in the film's named orientation, in meV per formula unit": {"methods_agree_on_the_sign": "yes"}, "the best-oriented polar phase's energy over that of the polar phase in the film's named orientation, in meV per formula unit": {"r²SCAN+rVV10": 0.0, "r²SCAN": 0.0, "PBEsol": 0.0, "LDA": 0.0, "HSE06": 0.0, "methods_agree_on_the_sign": "too close to tell"}, "the polar phase's gap, in eV": {"r²SCAN+rVV10": 0.15, "r²SCAN": 0.19, "PBEsol": 0.12, "LDA": -0.04, "HSE06": 0.16, "methods_agree_on_the_sign": "no"}, "the polar phase's last filled and first empty levels, in eV": {"HSE06": [-0.1, 0.06]}}, "phases": {"polar orthorhombic (Pca2₁)": {"search": "PET-MAD relaxed 17 starts, of which 17 kept this phase, and r²SCAN+rVV10 refined 1.", "r²SCAN+rVV10": {"a_b_c_A": [5.336, 5.049, 5.083], "angles_deg": [91.6, 91.1, 91.1], "volume_per_cation_site_A3": 34.2, "by_element": {"Ti": {"coordination": 5.4, "bond_A": 1.966, "bader_charge_e": 2.36}, "Zr": {"coordination": 6.3, "bond_A": 2.135, "bader_charge_e": 2.69}, "O": {"bond_A": 2.109, "bader_charge_e": -1.32}}, "mean_anion_shifts_from_fluorite_A": {"tetragonal_along_a": 0.401, "polar_along_c": 0.195, "antipolar_along_c": 0.244}, "mean_stress_in_the_plane_GPa": 3.5, "rms_shift_from_the_pure_phase_A": 0.19}, "r²SCAN": {"a_b_c_A": [5.365, 5.063, 5.095], "angles_deg": [91.7, 91.3, 91.1]}, "PBEsol": {"a_b_c_A": [5.316, 5.038, 5.069], "angles_deg": [91.6, 91.1, 91.1]}, "LDA": {"a_b_c_A": [5.254, 4.999, 5.03], "angles_deg": [91.6, 91.1, 91.2]}, "gap_eV": {"r²SCAN+rVV10": 3.5, "r²SCAN": 3.57, "PBEsol": 3.08, "LDA": 2.93, "HSE06": 4.77}}, "monoclinic (P2₁/c)": {"search": "PET-MAD relaxed 19 starts, of which 19 kept this phase, and r²SCAN+rVV10 refined 2.", "r²SCAN+rVV10": {"a_b_c_A": [5.115, 5.3, 4.936], "angles_deg": [90.3, 95.5, 90.8], "volume_per_cation_site_A3": 33.3, "by_element": {"Ti": {"coordination": 6.1, "bond_A": 2.025, "bader_charge_e": 2.35}, "Zr": {"coordination": 6.7, "bond_A": 2.136, "bader_charge_e": 2.68}, "O": {"coordination": 3.3, "bond_A": 2.116, "bader_charge_e": -1.32}}, "mean_stress_in_the_plane_GPa": -1.5}, "r²SCAN": {"a_b_c_A": [5.147, 5.31, 4.951], "angles_deg": [90.4, 95.6, 90.8]}, "PBEsol": {"a_b_c_A": [5.1, 5.294, 4.92], "angles_deg": [90.3, 95.5, 90.7]}, "LDA": {"a_b_c_A": [5.044, 5.258, 4.881], "angles_deg": [90.3, 95.5, 90.6]}, "gap_eV": {"r²SCAN+rVV10": 3.52, "r²SCAN": 3.5, "PBEsol": 3.13, "LDA": 3.15, "HSE06": 4.76}, "last_filled_and_first_empty_levels'_shifts_from_the_polar_phase_eV": {"HSE06": [-0.05, -0.06]}}, "antipolar orthorhombic (Pbca)": {"search": "PET-MAD relaxed 22 starts, of which 22 kept this phase, and r²SCAN+rVV10 refined 3.", "r²SCAN+rVV10": {"a_b_c_A": [5.28, 5.038, 5.091], "angles_deg": [91.7, 91.7, 91.8], "volume_per_cation_site_A3": 33.81, "by_element": {"Ti": {"coordination": 6.2, "bond_A": 2.049, "bader_charge_e": 2.35}, "Zr": {"coordination": 6.8, "bond_A": 2.159, "bader_charge_e": 2.69}, "O": {"coordination": 3.4, "bond_A": 2.14, "bader_charge_e": -1.32}}, "mean_stress_in_the_plane_GPa": 8.2}, "r²SCAN": {"a_b_c_A": [5.297, 5.055, 5.109], "angles_deg": [91.6, 91.9, 92.0]}, "PBEsol": {"a_b_c_A": [5.265, 5.028, 5.077], "angles_deg": [91.6, 91.6, 91.8]}, "LDA": {"a_b_c_A": [5.222, 4.99, 5.033], "angles_deg": [91.7, 91.5, 91.7]}, "gap_eV": {"r²SCAN+rVV10": 3.21, "r²SCAN": 3.22, "PBEsol": 2.84, "LDA": 2.85, "HSE06": 4.45}, "last_filled_and_first_empty_levels'_shifts_from_the_polar_phase_eV": {"HSE06": [0.06, -0.27]}}, "tetragonal (P4₂/nmc)": {"search": "PET-MAD relaxed 27 starts, of which 27 kept this phase, and r²SCAN+rVV10 refined 3.", "r²SCAN+rVV10": {"a_b_c_A": [5.283, 5.064, 5.085], "angles_deg": [91.4, 91.7, 91.5], "volume_per_cation_site_A3": 33.97, "by_element": {"Ti": {"coordination": 4.9, "bond_A": 1.928, "bader_charge_e": 2.35}, "Zr": {"coordination": 6.2, "bond_A": 2.131, "bader_charge_e": 2.69}, "O": {"coordination": 3.0, "bond_A": 2.098, "bader_charge_e": -1.32}}, "rms_shift_from_the_pure_phase_A": 0.27, "share_of_Hf_and_Zr_with_eight_bonds_of_those_that_vacancies_allow": 0.5}, "r²SCAN": {"a_b_c_A": [5.314, 5.072, 5.103], "angles_deg": [91.5, 91.8, 91.6]}, "PBEsol": {"a_b_c_A": [5.256, 5.056, 5.075], "angles_deg": [91.4, 91.8, 91.6]}, "LDA": {"a_b_c_A": [5.181, 5.013, 5.046], "angles_deg": [91.3, 91.8, 91.9]}, "gap_eV": {"r²SCAN+rVV10": 3.58, "r²SCAN": 3.52, "PBEsol": 3.15, "LDA": 3.04, "HSE06": 4.85}, "last_filled_and_first_empty_levels'_shifts_from_the_polar_phase_eV": {"HSE06": [-0.04, 0.03]}}, "best-oriented polar": {"search": "PET-MAD relaxed 21 starts, of which 21 kept this phase, and r²SCAN+rVV10 refined 2.", "r²SCAN+rVV10": {"a_b_c_A": [5.336, 5.049, 5.083], "angles_deg": [91.6, 91.1, 91.1], "volume_per_cation_site_A3": 34.2, "by_element": {"Ti": {"coordination": 5.4, "bond_A": 1.966, "bader_charge_e": 2.36}, "Zr": {"coordination": 6.3, "bond_A": 2.135, "bader_charge_e": 2.69}, "O": {"bond_A": 2.109, "bader_charge_e": -1.32}}, "mean_stress_in_the_plane_GPa": 3.5}, "r²SCAN": {"a_b_c_A": [5.365, 5.063, 5.095], "angles_deg": [91.7, 91.3, 91.1]}, "PBEsol": {"a_b_c_A": [5.316, 5.038, 5.069], "angles_deg": [91.6, 91.1, 91.1]}, "LDA": {"a_b_c_A": [5.254, 4.999, 5.03], "angles_deg": [91.6, 91.1, 91.2]}, "gap_eV": {"r²SCAN+rVV10": 3.5, "r²SCAN": 3.57, "PBEsol": 3.08, "LDA": 2.93, "HSE06": 4.77}, "last_filled_and_first_empty_levels'_shifts_from_the_polar_phase_eV": {"HSE06": [0.0, 0.0]}}, "non-polar orthorhombic (Pbcn)": {"not_found": "It wasn't found without stress, so it wasn't tried as a film."}}, "r²SCAN+rVV10_structure_of_the_polar_phase": {"cell_A": [[10.669, -0.138, -0.148], [-0.061, 10.096, -0.148], [-0.061, -0.138, 10.165]], "fractional_positions": {"Ti": "0.0291 0.0002 0.0074; 0.2199 0.4978 0.2584; 0.5291 0.5059 0.5131; 0.4696 0.7548 0.7490", "Zr": "0.0175 0.0090 0.4958; 0.9866 0.2366 0.2426; 0.9835 0.2363 0.7515; 0.0151 0.5094 0.0030; 0.0099 0.5045 0.5006; 0.9887 0.7435 0.2521; 0.9912 0.7492 0.7547; 0.2420 0.0085 0.2510; 0.2343 0.0041 0.7528; 0.2654 0.2492 0.0076; 0.2627 0.2462 0.5016; 0.2292 0.4997 0.7508; 0.2663 0.7379 0.9975; 0.2633 0.7353 0.4901; 0.5095 0.0134 0.0058; 0.5115 0.0061 0.4981; 0.4954 0.2645 0.2658; 0.4842 0.2446 0.7523; 0.5185 0.5193 0.9818; 0.4852 0.7376 0.2484; 0.7316 0.0012 0.2451; 0.7301 0.0021 0.7503; 0.7610 0.2437 0.9937; 0.7649 0.2367 0.4929; 0.7328 0.5035 0.2439; 0.7443 0.5065 0.7473; 0.7631 0.7504 0.9970; 0.7646 0.7421 0.4982", "O": "0.1475 0.1381 0.1276; 0.1130 0.1416 0.3752; 0.1420 0.1395 0.6282; 0.1001 0.1299 0.8817; 0.0706 0.4013 0.1704; 0.1793 0.4064 0.4175; 0.0687 0.3970 0.6664; 0.1758 0.4013 0.9201; 0.1498 0.6337 0.1311; 0.1014 0.6351 0.3773; 0.1488 0.6348 0.6252; 0.1102 0.6397 0.8781; 0.0724 0.9041 0.1634; 0.1778 0.8990 0.4127; 0.0719 0.9027 0.6650; 0.1778 0.9008 0.9202; 0.3983 0.1289 0.1330; 0.3632 0.1167 0.3816; 0.3892 0.1033 0.6306; 0.3540 0.1127 0.8829; 0.3166 0.3654 0.1843; 0.4307 0.3620 0.4351; 0.3201 0.3439 0.6748; 0.4245 0.3515 0.9201; 0.4034 0.6262 0.1000; 0.3379 0.6164 0.3419; 0.4132 0.6173 0.6003; 0.3610 0.6137 0.8560; 0.3257 0.8579 0.1584; 0.4224 0.8466 0.4146; 0.3194 0.8387 0.6717; 0.4287 0.8497 0.9057; 0.6479 0.1379 0.1237; 0.6092 0.1331 0.3733; 0.6386 0.1329 0.6242; 0.6007 0.1400 0.8761; 0.5695 0.4054 0.1554; 0.6698 0.3865 0.4018; 0.5703 0.4018 0.6645; 0.6783 0.4066 0.9126; 0.6467 0.6404 0.1170; 0.5988 0.6262 0.3716; 0.6619 0.6137 0.6054; 0.6077 0.6520 0.8547; 0.5685 0.9007 0.1672; 0.6749 0.8989 0.4195; 0.5652 0.8831 0.6688; 0.6808 0.9132 0.9278; 0.9026 0.1037 0.1037; 0.8630 0.1046 0.3636; 0.8901 0.1056 0.6151; 0.8452 0.1251 0.8569; 0.8232 0.3421 0.1679; 0.9271 0.3405 0.4162; 0.8214 0.3457 0.6610; 0.9253 0.3529 0.9151; 0.8939 0.6088 0.1267; 0.8549 0.6048 0.3764; 0.9012 0.6125 0.6290; 0.8624 0.6200 0.8770; 0.8219 0.8418 0.1761; 0.9288 0.8433 0.4231; 0.8194 0.8418 0.6772; 0.9329 0.8654 0.9262"}}, "notes_on_the_results": {"doubts": ["The cell that is listed as the polar phase is strongly distorted, and lies 25% of the way to the tetragonal phase. The other energies count from it.", "The cell that is listed as tetragonal is so only on average. It has distorted with the cell's own period, and only 50% of the Hf and Zr that could have eight bonds keep them. An undistorted tetragonal phase would lie higher.", "The cell that is listed as the best-oriented polar phase is strongly distorted, and lies 25% of the way to the tetragonal phase."]}, "run_times": ["one phase's search with PET-MAD, and its r²SCAN+rVV10 relaxations in our DFT code, 5 runs (96 atoms): 193 to 530 s each on 4 vCPUs (AMD EPYC).", "one phase's search with PET-MAD, and its r²SCAN+rVV10 relaxations in our DFT code, 5 runs (96 atoms): 140 to 430 s each on 8 vCPUs (AMD EPYC, Intel Xeon).", "tighter r²SCAN+rVV10 relaxations of the phases in our DFT code, 6 runs (96 atoms): 39 to 87 s each on 8 vCPUs (AMD EPYC, AMD EPYC 9755).", "one phase's r²SCAN+rVV10 relaxations in our DFT code as a clamped film, with starts and steps from PET-MAD, 5 runs (96 atoms): 108 to 314 s each on 8 vCPUs (AMD EPYC, AMD EPYC 9755, Intel Xeon).", "r²SCAN+rVV10 single points in our DFT code, with a search for lower electronic states and Bader charges (96 atoms): 1,459 s on 8 vCPUs (AMD EPYC 9755).", "the phases, bands and saddle relaxed again in r²SCAN, in our DFT code, with steps from PET-MAD (96 atoms): 1,921 s on 8 vCPUs (AMD EPYC 9755).", "tighter r²SCAN relaxations of the phases in our DFT code (96 atoms): 226 s on 8 vCPUs (AMD EPYC 9755).", "r²SCAN single points in our DFT code, with a search for lower electronic states (96 atoms): 729 s on 8 vCPUs (AMD EPYC 9755).", "the phases, bands and saddle relaxed again in PBEsol, in our DFT code, with steps from PET-MAD (96 atoms): 1,203 s on 8 vCPUs (AMD EPYC 9755).", "tighter PBEsol relaxations of the phases in our DFT code (96 atoms): 243 s on 8 vCPUs (AMD EPYC 9755).", "PBEsol single points in our DFT code, with a search for lower electronic states (96 atoms): 228 s on 8 vCPUs (AMD EPYC 9755).", "the phases, bands and saddle relaxed again in LDA, in our DFT code, with steps from PET-MAD (96 atoms): 1,740 s on 8 vCPUs (AMD EPYC 9755).", "tighter LDA relaxations of the phases in our DFT code (96 atoms): 134 s on 8 vCPUs (AMD EPYC 9755).", "LDA single points in our DFT code, with a search for lower electronic states (96 atoms): 141 s on 8 vCPUs (AMD EPYC 9755).", "HSE06 single points in our DFT code, with a search for lower electronic states (96 atoms): 58 s on one H100."]}